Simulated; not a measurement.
{"material": "Zr on c-BN(001)", "family": "contacts to nitride semiconductors", "design": {"semiconductor": "c-BN", "face": "(001)", "contact": "Zr"}, "name": "Zr on c-BN(001)", "semiconductor": "c-BN", "semiconductor_face": "(001)", "contact": "Zr", "contact_structure": "hcp", "contact_space_group": "P6_3/mmc", "spin": "none, so any magnetic order is left out", "terminating_element": null, "segregated_element": null, "method": "Periodic cells of alternating semiconductor and contact, each with two interfaces and its own orientation of the contact, which takes the strain. The learned potential PET-MAD chose each cell's endings and arrangement. Our DFT code then relaxed all but the semiconductor's middle in r²SCAN (PAW, 480 eV). A barrier joins r²SCAN's Fermi level to the bulk's HSE06 band edges through the electrostatic potential in that middle, with spin–orbit coupling in the valence edge. It and the interface energy are means of the cell's two interfaces. The interface energy is against the bulk semiconductor and the strained contact, whose strain energy is the learned potential's, at the chemical potentials given, which are in the middle of any range that is left free, and against the pure element for any added atoms. That with no reservoir has each cell at the potentials that favour it least, of those that the two crystals allow. A relaxation has settled once its forces are under 0.12 eV/Å and the next step promises under 0.03 eV, or once they are under 0.35 eV/Å and two steps have gained under 0.03 eV.", "check_against_measurements": {"summary": "This method failed its comparison with measurements on such contacts. Against published electron barriers of 13 contacts on GaN and AlN, it was 1.16 eV off (root mean square), though studies of n-type and p-type layers differ by more than that among themselves. Within one study, the difference between two contacts was 1.00 eV off, which is worse than the 0.42 eV of predicting none. AlGaN₂, BN, most compounds and interface energies are unchecked. That comparison came before the search was made to favour stoichiometric faces, and a rerun of most of its cases was still worse than predicting none. The calculated gaps of GaN and AlN are 3.15 and 5.61 eV, against a measured 3.43 (Liu et al., MRS Proceedings) and 6.02 (Physical Review B 82, 075208, 2010). So these values are this method's, and aren't known to be a real contact's.", "properties": {}}, "notes": ["with one cell, the barrier is that of the arrangement found, and another search could give a different one", "every interface is clean and at 0 K; the search lets the outer 3 to 4 Å of each crystal mix, which for a reactive metal can take up most or all of the contact, as that may be only 11 Å thick", "the search is short and can miss the lowest arrangement, and the barriers have no image lowering or band bending", "the k-mesh is shifted to leave out the zone's centre, so states at a band's very edge aren't sampled; a negative barrier means that the Fermi level lies in the band, and its size is rough", "VASP supplied the band edges' small steps from the k-mesh to the true extrema, and the spin–orbit shift", "in choosing the cells, any more or less N than a stoichiometric face has was priced at whichever end of the semiconductor's range of chemical potentials favours it least"], "electron_barrier_eV": 3.33, "hole_barrier_eV": 2.45, "hse06_band_gap_eV": 5.78, "interface_energy_J_per_m2": 1.75, "interface_energy_with_no_reservoir_J_per_m2": 2.36, "values_are": "means over the cells", "cells_without_a_result": 0, "barrier_standard_error_eV": 0.27, "barrier_standard_error_is": "from the 0.27 eV by which such a contact's cells usually scatter", "chemical_potentials_against_the_elements_eV": {"B": -1.32, "N": -1.32, "Zr": 0.0}, "cells": [{"contact_face": "(10-10)", "contact_strains_percent": [5.0, -0.9], "area_angstrom2": 52.2, "formula": "B71N74Zr30", "electron_barrier_eV": 3.33, "hole_barrier_eV": 2.45, "interface_energy_J_per_m2": 1.75, "rough_electron_barriers_at_the_semiconductors_upper_and_lower_faces_from_the_field_in_its_middle_eV": [3.11, 3.54], "k_mesh": [6, 4, 1], "largest_force_eV_per_angstrom": 0.278, "relaxation_settled": true, "thickest_mixed_layer_angstrom": 0.1, "contact_atoms": 30, "contact_atoms_over_3.6_angstrom_from_the_semiconductors": 18, "structure_from_the_learned_potential": {"lattice_angstrom": [[5.11, 0.0, 0.0], [0.0, 10.22, 0.0], [1.593, -3.371, 29.921]], "species": ["Zr", "Zr", "Zr", "Zr", "Zr", "Zr", "Zr", "Zr", "Zr", "N", "N", "N", "N", "B", "B", "B", "B", "B", "B", "B", "N", "N", "N", "N", "N", "N", "N", "N", "B", "B", "B", "B", "B", "B", "B", "B", "N", "N", "N", "N", "N", "N", "N", "N", "B", "B", "B", "B", "B", "B", "B", "B", "N", "N", "N", "N", "N", "N", "N", "N", "B", "B", "B", "B", "B", "B", "B", "B", "N", "N", "N", "N", "N", "N", "N", "N", "B", "B", "B", "B", "B", "B", "B", "B", "N", "N", "N", "N", "N", "N", "N", "N", "B", "B", "B", "B", "B", "B", "B", "B", "N", "N", "N", "N", "N", "N", "N", "N", "B", "B", "B", "B", "B", "B", "B", "B", "N", "N", "N", "N", "N", "N", "N", "N", "B", "B", "B", "B", "B", "B", "B", "B", "N", "N", "N", "N", "N", "N", "N", "N", "B", "B", "B", "B", "B", "B", "B", "B", "N", "N", "N", "N", "N", "N", "Zr", "Zr", "Zr", "Zr", "Zr", "Zr", "Zr", "Zr", "Zr", "Zr", "Zr", "Zr", "Zr", "Zr", "Zr", "Zr", "Zr", "Zr", "Zr", "Zr", "Zr"], "cartesian_positions_angstrom": [[5.066, 5.635, -11.958], [5.055, 2.075, -11.998], [5.041, 8.649, -11.371], [2.48, 2.166, -9.86], [2.536, 5.991, -9.713], [2.486, 8.968, -9.416], [5.074, 3.98, -9.376], [4.963, 0.676, -9.224], [5.1, 7.426, -8.181], [3.856, 2.476, -8.157], [1.225, 2.468, -8.153], [1.228, 5.306, -8.102], [3.854, 5.307, -8.097], [2.554, 2.539, -7.277], [2.546, 7.682, -7.226], [2.545, 5.182, -7.239], [5.108, 2.514, -7.232], [5.103, 5.144, -7.156], [2.926, 0.017, -7.125], [4.774, 10.183, -6.981], [2.546, 8.942, -6.36], [2.544, 3.846, -6.371], [2.568, 1.273, -6.331], [2.546, 6.441, -6.308], [5.1, 3.808, -6.323], [5.09, 8.948, -6.288], [0.016, 1.267, -6.283], [5.102, 6.331, -6.242], [1.249, 8.948, -5.439], [3.82, 3.833, -5.434], [1.278, 3.83, -5.427], [1.292, 1.252, -5.408], [3.845, 8.908, -5.392], [3.843, 6.398, -5.399], [1.254, 6.401, -5.402], [3.83, 1.288, -5.376], [1.281, 2.547, -4.524], [3.818, 5.101, -4.516], [1.272, 7.675, -4.514], [3.83, 2.562, -4.516], [1.28, 5.108, -4.516], [1.28, 10.208, -4.516], [3.82, 10.214, -4.5], [3.83, 7.658, -4.497], [2.551, 7.666, -3.61], [2.54, 0.0, -3.607], [2.553, 2.557, -3.612], [2.55, 5.104, -3.613], [5.109, 7.668, -3.603], [5.116, -0.003, -3.609], [5.11, 2.561, -3.611], [5.108, 5.108, -3.614], [2.555, 8.942, -2.71], [2.555, 1.278, -2.71], [2.555, 3.832, -2.71], [2.555, 6.387, -2.71], [5.11, 8.942, -2.71], [5.11, 1.278, -2.71], [5.11, 3.832, -2.71], [5.11, 6.387, -2.71], [3.832, 6.387, -1.807], [3.832, 8.942, -1.807], [3.832, 1.278, -1.807], [3.832, 3.832, -1.807], [1.278, 6.387, -1.807], [1.278, 8.942, -1.807], [1.278, 1.278, -1.807], [1.278, 3.832, -1.807], [3.832, 7.665, -0.903], [3.832, 10.22, -0.903], [3.832, 2.555, -0.903], [3.832, 5.11, -0.903], [1.278, 7.665, -0.903], [1.278, 10.22, -0.903], [1.278, 2.555, -0.903], [1.278, 5.11, -0.903], [0.0, 5.11, 0.0], [0.0, 7.665, 0.0], [0.0, 0.0, 0.0], [0.0, 2.555, 0.0], [2.555, 5.11, 0.0], [2.555, 7.665, 0.0], [2.555, 0.0, 0.0], [2.555, 2.555, 0.0], [0.0, 6.387, 0.903], [0.0, 8.942, 0.903], [0.0, 1.278, 0.903], [0.0, 3.832, 0.903], [2.555, 6.387, 0.903], [2.555, 8.942, 0.903], [2.555, 1.278, 0.903], [2.555, 3.832, 0.903], [1.278, 3.832, 1.807], [1.278, 6.387, 1.807], [1.278, 8.942, 1.807], [1.278, 1.278, 1.807], [3.832, 3.832, 1.807], [3.832, 6.387, 1.807], [3.832, 8.942, 1.807], [3.832, 1.278, 1.807], [1.278, 5.11, 2.71], [1.278, 7.665, 2.71], [1.278, 10.22, 2.71], [1.278, 2.555, 2.71], [3.832, 5.11, 2.71], [3.832, 7.665, 2.71], [3.832, 10.22, 2.71], [3.832, 2.555, 2.71], [2.554, 2.552, 3.59], [2.554, 5.115, 3.593], [2.557, 7.674, 3.614], [2.555, -0.01, 3.608], [0.001, 2.547, 3.594], [0.001, 5.12, 3.591], [0.001, 7.664, 3.607], [0.003, -0.005, 3.607], [5.105, 3.834, 4.48], [2.55, 3.832, 4.497], [2.55, 1.278, 4.515], [5.108, 1.271, 4.518], [2.556, 8.945, 4.52], [2.553, 6.386, 4.512], [5.108, 6.391, 4.516], [-0.001, 8.939, 4.526], [1.25, 3.831, 5.361], [3.844, 3.829, 5.37], [3.831, 1.277, 5.409], [1.274, 1.283, 5.408], [3.83, 6.38, 5.407], [3.828, 8.943, 5.41], [1.278, 6.372, 5.404], [1.29, 8.943, 5.408], [1.266, 2.562, 6.293], [1.264, 5.093, 6.296], [3.835, 5.104, 6.299], [3.838, 2.55, 6.294], [3.836, 10.214, 6.34], [1.294, 10.219, 6.34], [3.837, 7.669, 6.33], [1.293, 7.663, 6.335], [2.539, 2.967, 7.015], [2.536, 4.685, 7.03], [2.562, 0.099, 7.138], [2.567, 7.566, 7.126], [0.019, 2.568, 7.266], [0.017, 5.082, 7.266], [0.027, 10.215, 7.324], [0.024, 7.668, 7.315], [0.01, 1.296, 8.095], [0.005, 6.366, 8.083], [5.029, 3.825, 8.162], [0.009, 8.939, 8.228], [2.573, 0.317, 8.527], [2.584, 7.365, 8.52], [3.581, 5.569, 9.281], [3.582, 2.107, 9.28], [3.473, 8.956, 9.647], [1.21, 3.829, 9.868], [0.944, 0.433, 9.939], [0.946, 7.248, 9.903], [4.063, 3.818, 12.02], [4.025, 7.19, 12.089], [4.012, 0.52, 12.185], [1.501, 8.897, 12.687], [1.507, 2.161, 12.686], [1.506, 5.548, 12.613], [4.045, 8.921, 14.9], [4.04, 2.21, 14.757], [4.048, 5.571, 14.63], [1.492, 0.468, 15.372], [1.501, 3.931, 15.423], [1.501, 7.061, 15.548], [4.098, 0.659, 17.558], [4.082, 4.015, 17.38], [4.076, 7.086, 17.606]]}, "structure_relaxed_in_r2scan": {"lattice_angstrom": [[5.11, 0.0, 0.0], [0.0, 10.22, 0.0], [1.235, -3.565, 29.854]], "species": ["Zr", "Zr", "Zr", "Zr", "Zr", "Zr", "Zr", "Zr", "Zr", "N", "N", "N", "N", "B", "B", "B", "B", "B", "B", "B", "N", "N", "N", "N", "N", "N", "N", "N", "B", "B", "B", "B", "B", "B", "B", "B", "N", "N", "N", "N", "N", "N", "N", "N", "B", "B", "B", "B", "B", "B", "B", "B", "N", "N", "N", "N", "N", "N", "N", "N", "B", "B", "B", "B", "B", "B", "B", "B", "N", "N", "N", "N", "N", "N", "N", "N", "B", "B", "B", "B", "B", "B", "B", "B", "N", "N", "N", "N", "N", "N", "N", "N", "B", "B", "B", "B", "B", "B", "B", "B", "N", "N", "N", "N", "N", "N", "N", "N", "B", "B", "B", "B", "B", "B", "B", "B", "N", "N", "N", "N", "N", "N", "N", "N", "B", "B", "B", "B", "B", "B", "B", "B", "N", "N", "N", "N", "N", "N", "N", "N", "B", "B", "B", "B", "B", "B", "B", "B", "N", "N", "N", "N", "N", "N", "Zr", "Zr", "Zr", "Zr", "Zr", "Zr", "Zr", "Zr", "Zr", "Zr", "Zr", "Zr", "Zr", "Zr", "Zr", "Zr", "Zr", "Zr", "Zr", "Zr", "Zr"], "cartesian_positions_angstrom": [[5.134, 5.882, -11.817], [5.137, 2.159, -12.12], [5.138, 8.849, -11.408], [2.577, 2.173, -9.86], [2.56, 6.012, -9.651], [2.583, 9.019, -9.351], [5.12, 4.002, -9.334], [5.154, 0.707, -9.291], [5.119, 7.475, -8.107], [3.877, 2.493, -8.165], [1.248, 2.488, -8.169], [1.25, 5.302, -8.088], [3.876, 5.301, -8.088], [2.557, 2.555, -7.283], [2.563, 7.684, -7.248], [2.562, 5.177, -7.222], [5.118, 2.497, -7.235], [5.117, 5.143, -7.132], [2.536, 0.049, -7.205], [5.112, 10.161, -7.112], [2.55, 8.971, -6.37], [2.561, 3.848, -6.364], [2.561, 1.281, -6.34], [2.562, 6.436, -6.315], [5.114, 3.8, -6.32], [5.106, 8.964, -6.309], [0.0, 1.256, -6.288], [5.112, 6.332, -6.228], [1.254, 8.942, -5.427], [3.833, 3.833, -5.429], [1.287, 3.833, -5.43], [1.285, 1.277, -5.405], [3.844, 8.943, -5.429], [3.844, 6.407, -5.401], [1.274, 6.408, -5.405], [3.832, 1.27, -5.402], [1.287, 2.558, -4.515], [3.825, 5.109, -4.51], [1.279, 7.678, -4.51], [3.826, 2.555, -4.517], [1.29, 5.11, -4.511], [1.282, 10.224, -4.508], [3.824, 10.221, -4.504], [3.83, 7.679, -4.509], [2.553, 7.67, -3.612], [2.554, -0.003, -3.607], [2.557, 2.556, -3.609], [2.558, 5.104, -3.613], [5.11, 7.671, -3.611], [5.108, -0.002, -3.609], [5.112, 2.557, -3.616], [5.112, 5.106, -3.617], [2.555, 8.942, -2.71], [2.555, 1.278, -2.71], [2.555, 3.832, -2.71], [2.555, 6.387, -2.71], [5.11, 8.942, -2.71], [5.11, 1.278, -2.71], [5.11, 3.832, -2.71], [5.11, 6.387, -2.71], [3.832, 6.387, -1.807], [3.832, 8.942, -1.807], [3.832, 1.278, -1.807], [3.832, 3.832, -1.807], [1.278, 6.387, -1.807], [1.278, 8.942, -1.807], [1.278, 1.278, -1.807], [1.278, 3.832, -1.807], [3.832, 7.665, -0.903], [3.832, 10.22, -0.903], [3.832, 2.555, -0.903], [3.832, 5.11, -0.903], [1.278, 7.665, -0.903], [1.278, 10.22, -0.903], [1.278, 2.555, -0.903], [1.278, 5.11, -0.903], [0.0, 5.11, 0.0], [0.0, 7.665, 0.0], [0.0, 0.0, 0.0], [0.0, 2.555, 0.0], [2.555, 5.11, 0.0], [2.555, 7.665, 0.0], [2.555, 0.0, 0.0], [2.555, 2.555, 0.0], [0.0, 6.387, 0.903], [0.0, 8.942, 0.903], [0.0, 1.278, 0.903], [0.0, 3.832, 0.903], [2.555, 6.387, 0.903], [2.555, 8.942, 0.903], [2.555, 1.278, 0.903], [2.555, 3.832, 0.903], [1.278, 3.832, 1.807], [1.278, 6.387, 1.807], [1.278, 8.942, 1.807], [1.278, 1.278, 1.807], [3.832, 3.832, 1.807], [3.832, 6.387, 1.807], [3.832, 8.942, 1.807], [3.832, 1.278, 1.807], [1.278, 5.11, 2.71], [1.278, 7.665, 2.71], [1.278, 10.22, 2.71], [1.278, 2.555, 2.71], [3.832, 5.11, 2.71], [3.832, 7.665, 2.71], [3.832, 10.22, 2.71], [3.832, 2.555, 2.71], [2.555, 2.554, 3.609], [2.555, 5.108, 3.608], [2.557, 7.659, 3.612], [2.557, 0.004, 3.613], [-0.002, 2.549, 3.606], [-0.003, 5.11, 3.605], [0.001, 7.664, 3.616], [0.001, 0.008, 3.617], [5.099, 3.829, 4.489], [2.555, 3.831, 4.499], [2.558, 1.28, 4.52], [5.11, 1.281, 4.532], [2.561, 8.941, 4.512], [2.557, 6.383, 4.52], [5.11, 6.385, 4.52], [0.005, 8.946, 4.518], [1.253, 3.832, 5.374], [3.839, 3.832, 5.405], [3.828, 1.289, 5.435], [1.285, 1.29, 5.426], [3.832, 6.377, 5.428], [3.839, 8.942, 5.417], [1.28, 6.377, 5.42], [1.291, 8.942, 5.413], [1.265, 2.576, 6.296], [1.266, 5.092, 6.292], [3.827, 5.103, 6.321], [3.828, 2.565, 6.326], [3.836, 10.213, 6.336], [1.302, 10.208, 6.336], [3.836, 7.67, 6.333], [1.303, 7.674, 6.334], [2.502, 2.957, 7.119], [2.504, 4.713, 7.11], [2.571, 0.08, 7.141], [2.572, 7.586, 7.14], [0.035, 2.571, 7.247], [0.035, 5.092, 7.244], [0.027, 10.205, 7.316], [0.026, 7.674, 7.312], [0.054, 1.289, 8.086], [0.053, 6.37, 8.082], [5.04, 3.833, 8.153], [-0.007, 8.938, 8.22], [2.598, 0.278, 8.527], [2.599, 7.386, 8.526], [3.591, 5.576, 9.18], [3.594, 2.085, 9.18], [3.476, 8.947, 9.668], [1.34, 3.829, 9.759], [0.925, 0.448, 9.908], [0.923, 7.231, 9.891], [3.821, 3.82, 11.954], [3.823, 7.096, 12.136], [3.813, 0.547, 12.168], [1.237, 8.92, 12.57], [1.281, 2.223, 12.601], [1.287, 5.46, 12.56], [3.776, 8.934, 14.934], [3.794, 2.214, 14.683], [3.801, 5.454, 14.596], [1.243, 0.589, 15.375], [1.255, 3.894, 15.406], [1.243, 7.011, 15.404], [3.819, 0.616, 17.535], [3.812, 3.87, 17.353], [3.815, 6.952, 17.475]]}}], "notes_on_the_results": {"notes": ["in cell 1 one or more of the contact's atoms have at least four N neighbours, as in their nitride, which the mixed layer's thickness can miss; the barrier is that of this reacted interface", "the search could add or remove atoms at the chemical potentials given, as if from a reservoir, and the interface energy includes what that gained; had the two crystals been their only source, with pure elements left over, the same cells would give 2.36 J/m², or less if those elements reacted in turn"]}, "run_times": ["structure search with the learned potential PET-MAD, 2 runs (152 to 175 atoms): 951 to 978 s each on 16 vCPUs (AMD EPYC).", "r²SCAN relaxation in our DFT code (175 atoms): 680 s on 16 vCPUs (Intel Xeon).", "r²SCAN single point in our DFT code (175 atoms): 486 s on 16 vCPUs (AMD EPYC)."]}